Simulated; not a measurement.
{"formula": "Sr2NbMoO6", "space_group": "C2/m", "property": "phonon spectrum", "method": {"name": "harmonic phonons by finite displacements in r²SCAN+U", "program": "Our DFT code for the forces and phonopy 4.13 for the interpolation, with our own scripts for the force constants and sums", "known_error": "In our tests of r²SCAN, 11 of 136 crystals with a measured structure had an imaginary mode, and in 7 crystals whose lowest mode was at 20i to 73i cm⁻¹, VASP's lay within 9 cm⁻¹ of it."}, "notes": ["The force constants are from frozen waves at 8 distinct wavevectors, on a superlattice that is at least 11 Å across.", "Its magnetic state has less symmetry than its space group, as has any distortion that comes with it, which can split modes, and where it makes two kinds of one named point, the softer is listed.", "The LO–TO splitting is from Born charges and ε∞ found by perturbation theory in our DFT code with PBEsol+U, on the crystal as relaxed in PBEsol+U, with a U of 4.38 eV on Mo, so the longitudinal modes and the highest frequency are less sure than the rest.", "The zone's boundary is listed only where a wave doubles the cell.", "The dispersion's lines are in the reciprocal axes of the conventional cell, and run from Γ up to the wave that doubles the primitive cell. A point with * is interpolated, which is least sure for the lowest branches, and can make a real mode imaginary. At ζ = 0 the longitudinal modes have their shift for that direction. The moments make some equivalent directions unlike. Each line is only one of those, and its indices don't say which.", "A negative frequency is an imaginary one.", "Wavevectors q are in the reciprocal axes of the conventional cell.", "The remaining notes are on the crystal's structure and ground state.", "A non-collinear magnetic order, of which none was calculated, may be lower.", "The gap in r²SCAN+U may be too narrow, but a U on Mo or W can also open a gap in a crystal that is really a metal.", "r²SCAN+U can choose the wrong magnetic order, or give one to a crystal that really has none."], "caution": "Some of these results are doubtful; see the notes after them.", "structure": {"cell": {"a": 9.859, "b": 5.691, "c": 5.743, "beta": 125.45}, "sites": [["Sr", "4i", 0.25, 0, 0.7558], ["Nb", "2a", 0, 0, 0], ["Mo", "2d", 0, 0.5, 0.5], ["O", "4i", 0.2423, 0, 0.3087], ["O", "8j", 0.0356, 0.2443, 0.7937]], "relaxed_in": "r²SCAN+U (U = 2.7 eV on Mo)", "starting_structure": "a calculated one, made by putting other elements into a structure from the Materials Project or the Crystallography Open Database and relaxing it with the learned potential PET-OMat"}, "values": {"has_imaginary_modes": true, "most_imaginary_frequency_cm-1": -55, "most_imaginary_at": "q = (1, 0, 0)", "highest_frequency_cm-1": 803, "optical_frequencies_at_gamma_cm-1": [69, 74, 120, 128, 131, 134, 143, 159, 214, 249, 261, 290, 301, 303, 319, 325, 328, 341, 383, 399, 409, 542, 545, 566, 630, 640, 796], "frequencies_at_zone_boundary_cm-1": {"q = (1, 0, 0)": [-55, 81, 93, 115, 116, 132, 136, 143, 151, 172, 199, 216, 225, 270, 276, 294, 317, 323, 323, 356, 377, 396, 431, 456, 532, 541, 560, 644, 735, 789], "q = (0, 0, 1/2)": [74, 91, 93, 106, 109, 115, 145, 161, 186, 188, 194, 209, 218, 239, 263, 272, 300, 317, 332, 346, 374, 396, 442, 446, 588, 597, 603, 608, 755, 788], "q = (1/2, 1/2, 0)": [81, 90, 98, 104, 111, 127, 154, 161, 187, 194, 209, 219, 248, 254, 264, 274, 286, 288, 342, 360, 383, 396, 422, 426, 587, 600, 604, 614, 753, 785], "q = (1, 0, 1/2)": [82, 84, 94, 105, 106, 122, 140, 161, 192, 195, 195, 201, 221, 236, 280, 285, 293, 296, 331, 355, 371, 399, 442, 442, 589, 598, 602, 607, 756, 787], "q = (1/2, 1/2, 1/2)": [87, 91, 96, 101, 101, 118, 133, 139, 163, 171, 222, 232, 243, 248, 249, 283, 307, 333, 334, 347, 382, 385, 430, 459, 538, 542, 554, 640, 739, 788]}, "dispersion_cm-1": {"(ζ, 0, 0)": {"ζ = 0": [0, 0, 0, 69, 74, 120, 128, 131, 143, 156, 159, 214, 249, 262, 297, 303, 305, 320, 325, 340, 383, 399, 404, 409, 545, 566, 630, 640, 720, 796], "ζ = 1/2*": [-43, 79, 103, 107, 112, 115, 134, 138, 155, 162, 181, 233, 236, 255, 277, 301, 308, 316, 330, 347, 385, 406, 418, 427, 557, 576, 606, 657, 747, 803], "ζ = 1": [-55, 81, 93, 115, 116, 132, 136, 143, 151, 172, 199, 216, 225, 270, 276, 294, 317, 323, 323, 356, 377, 396, 431, 456, 532, 541, 560, 644, 735, 789]}, "(0, ζ, 0)": {"ζ = 0": [0, 0, 0, 69, 74, 128, 131, 134, 143, 150, 159, 214, 251, 264, 290, 302, 303, 319, 328, 340, 383, 395, 399, 409, 542, 566, 630, 640, 721, 796], "ζ = 1/2*": [75, 80, 98, 111, 122, 125, 135, 155, 169, 176, 194, 229, 245, 264, 269, 275, 291, 294, 322, 363, 382, 392, 427, 429, 535, 586, 601, 605, 737, 778], "ζ = 1": [-55, 81, 93, 115, 116, 132, 136, 143, 151, 172, 199, 216, 225, 270, 276, 294, 317, 323, 323, 356, 377, 396, 431, 456, 532, 541, 560, 644, 735, 789]}, "(0, 0, ζ)": {"ζ = 0": [0, 0, 0, 69, 74, 120, 128, 131, 137, 143, 170, 214, 249, 261, 294, 302, 303, 319, 325, 331, 383, 399, 409, 423, 545, 552, 630, 640, 725, 796], "ζ = 1/4*": [53, 63, 98, 104, 118, 124, 127, 132, 144, 145, 163, 213, 236, 266, 282, 289, 300, 320, 326, 332, 381, 399, 426, 436, 558, 563, 625, 635, 736, 796], "ζ = 1/2": [74, 91, 93, 106, 109, 115, 145, 161, 186, 188, 194, 209, 218, 239, 263, 272, 300, 317, 332, 346, 374, 396, 442, 446, 588, 597, 603, 608, 755, 788]}}, "density_of_states": {"bin_width_cm-1": 50, "percent_of_modes": [1, 10, 15, 11, 9, 11, 9, 8, 6, 1, 2, 7, 5, 0, 3, 4, 0], "percent_imaginary": 0.1}, "mean_frequency_cm-1": null, "zero_point_energy_meV_per_atom": null, "vibrational_entropy_J_per_K_mol_atoms": null, "isochoric_heat_capacity_J_per_K_mol_atoms": null}, "ground_state": {"method": "r²SCAN+U", "program": "our DFT code", "energy_above_hull_meV_per_atom": 0, "magnetic_order": "antiferromagnetic"}, "notes_on_the_results": {"notes": ["There are imaginary modes at 1 of the 8 wavevectors that were calculated. The lowest calculated mode is 55i cm⁻¹ at the zone-boundary point q = (1, 0, 0). It has 58% of its kinetic energy on O and 42% on Sr. O moves furthest. So the crystal would distort at 0 K, unless zero-point motion prevents it. Heat can make such a structure stable, which harmonic phonons can't show.", "The optical frequencies at Γ are without the shift of the longitudinal modes, which takes none above the highest.", "The sums over the modes don't count as values, since they need every mode to be real. With every imaginary mode, which is 0.1% of all, taken as a real one of the same size, the sums over the zone give a mean frequency of 316 cm⁻¹, a zero-point energy of 58.9 meV per atom, and at 298 K an entropy of 22.5 and a heat capacity of 20.0 J/(K·mol of atoms). The lowest gap in the spectrum runs from 461 to 529 cm⁻¹.", "The forces are those of its calculated antiferromagnetic order at 0 K.", "The remaining notes are on the crystal's structure and ground state.", "The lowest calculated mixture of competing phases rests on the fitted energy of Mo, with which that metal's compounds are usually off by 0.1 eV for each of its atoms, and seldom by over 0.3. Alloys and other metal-rich compounds of Mo are left out in r²SCAN+U, and one of them might lower the mixture.", "In its magnetic order, a distortion shifts atoms by up to 0.04 Å, which is averaged out in the structure that is given."]}, "run_times": {"this_property": ["Our DFT code, r²SCAN+U single point, 151 runs (spin-polarised): from 14 s (20 atoms, 96 k-points) to 52 s (40 atoms, 48 k-points) on 16 vCPUs (AMD EPYC), summing to 84 min.", "Our DFT code, PBEsol+U single point (20 atoms, 36 k-points, spin-polarised): 19 s on 4 vCPUs (AMD EPYC).", "Our DFT code, PBEsol+U single point (20 atoms, 150 k-points, spin-polarised): 17 s on 16 vCPUs (AMD EPYC).", "Our DFT code, PBEsol+U relaxation (20 atoms, 36 k-points, spin-polarised, 5 steps): 11 s on 16 vCPUs (AMD EPYC).", "Our DFT code, PBEsol+U single point with band energies, 2 runs (20 atoms, 150 k-points, spin-polarised): 24 s (bands at 45 k-points) and 26 s (bands at 131 k-points) on 16 vCPUs (AMD EPYC).", "Our DFT code, PBEsol+U DFPT permittivity and Born charges with their ground state (20 atoms, 64 k-points, further k-points of its own for the field's response, spin-polarised): 67 s on 16 vCPUs (AMD EPYC).", "phonopy, phonon spectrum and thermal properties from given force constants (10 atoms): 6 s on 4 vCPUs (AMD EPYC).", "phonopy, phonon density of states from given force constants (10 atoms): 4 s on 4 vCPUs (AMD EPYC).", "phonopy, phonon dispersion from given force constants (10 atoms): 1 s on 4 vCPUs (AMD EPYC).", "Together these used 23 vCPU-hours."]}}